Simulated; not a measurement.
{"formula": "CoRuZnGe", "space_group": "F-43m", "property": "magnetic ground state among collinear orders", "method": {"name": "r²SCAN", "program": "dft", "known_error": "On metals of V to Ni other than oxides and halides in our tests, it told rightly whether a magnet has a net moment or is an antiferromagnet in 82 of 96, made strong magnets' net moments 14% too large on average, and gave moments to 13 of 22 that have no magnetic order. Its competing phases and elements may have used any of our builds. Put on one zero, their energies agreed within 0.13 meV per atom in nine of ten, but about one magnetic run in fifty ended in another state."}, "notes": ["The moments are spins alone, and a site's is that within a sphere whose radius is about 0.4 of its atom's shortest bond.", "r²SCAN puts the magnetic metals Cr, Fe and Co too low in energy beside many of their compounds, so one that has been made can seem unstable, most of all where that element is among its competing phases.", "Plain r²SCAN's moments in the antiferromagnetic metals that we tested were about right where the measured ones are large, but 1 to 2 μB too high where those are about 2 μB or less. Plain r²SCAN also gives moments, small or large, to many metals that have no magnetic order."], "caution": "Some of these results are doubtful; see the notes after them.", "values": {"magnetic_order": "antiferromagnetic", "kind_of_order_is_decided_in_this_method": true, "net_moment_μB_per_formula_unit": 0.0, "site_moments_μB": {"Co": [0.96, -0.96]}, "list_of_orders": [{"order": "the ground state's order (spins opposed in half of the Co–Co pairs at 4.13 Å)", "energy_meV_per_magnetic_atom": -26}, {"order": "no moments", "energy_meV_per_magnetic_atom": 0}]}, "structure": {"cell": {"a": 5.86}, "sites": [["Co", "4a", 0, 0, 0], ["Ru", "4b", 0.5, 0.5, 0.5], ["Zn", "4c", 0.25, 0.25, 0.25], ["Ge", "4d", 0.75, 0.75, 0.75]], "relaxed_in": "r²SCAN", "starting_structure": "a calculated one from the Open Quantum Materials Database"}, "ground_state": {"method": "r²SCAN", "program": "dft", "energy_above_hull_meV_per_atom": 97}, "notes_on_the_results": {"notes": ["By their coarse meshes of k-points, the list's energies can be several meV off.", "Spins are opposed in half of the Co–Co pairs at 4.14 Å and in all at 5.86 Å. The spins form alternating (111) layers, 3.4 Å apart. Only some starts reach its moments, and DFT often gives such a metal moments that the real one lacks, so this one's may not be real.", "This is the lowest state found from six collinear starts. The list's distances and energies, per Co, are from rougher runs with fewer k-points, on the structure relaxed from parallel spins. With the two compared states relaxed and with the full k-points, this state lies 36 meV per Co below the state without moments."]}}